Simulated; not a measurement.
{"series": "Responses to fields and strains: ZnO with n S on anion sites, in a cell of 48 formula units, stress-free", "what_changes": "the number n", "about": "These values are gathered from the members' own records, and the series may have further members that aren't given here. A pair of members is compared in the methods that have both. The methods disagree on it if two put it in opposite orders, each by more than any stated margin, and it's otherwise too close to tell if one is within that margin. Signs are counted likewise. A percentage is null where the mean size is within the margin. Agreement between methods doesn't show that they're right.", "quantities": [{"quantity": "the wurtzite phase's static permittivity along c", "methods_and_checks": ["DFT, for one domain at 0 K, from structures that the learned potential PET-MAD proposed. Each functional has its own relaxations. Against measurements, the static permittivity of stress-free cells in r²SCAN+rVV10 had errors of +12 to +18% (2 values) in ZnO and its alloys."], "members": [{"member": "n = 0 (Zn48O48)", "r²SCAN+rVV10": 9.52, "r²SCAN": 9.65, "PBEsol": 10.86, "LDA": 10.11, "HSE06": 9.04}, {"member": "n = 1 (Zn48O47S)", "r²SCAN+rVV10": 9.61, "r²SCAN": 9.74, "PBEsol": 10.94, "LDA": 10.21, "HSE06": 9.15}, {"member": "n = 2 (Zn48O46S2)", "r²SCAN+rVV10": 9.72, "r²SCAN": 9.85, "PBEsol": 11.03, "LDA": 10.32, "HSE06": 9.28}, {"member": "n = 4 (Zn48O44S4)", "r²SCAN+rVV10": 9.86, "r²SCAN": 9.99, "PBEsol": 11.13, "LDA": 10.45, "HSE06": 9.47}], "agreement": {"margin": 0.05, "all methods": {"on_each_member's_sign": {"agree": 4, "disagree": 0}, "on_each_pair's_order": {"agree": 6, "disagree": 0}}, "r²SCAN against r²SCAN+rVV10": {"on_each_member's_sign": {"agree": 4, "disagree": 0}, "on_each_pair's_order": {"agree": 6, "disagree": 0}, "mean_difference": 0.13, "mean_absolute_difference_as_percent_of_the_mean_size": 1.3, "mean_absolute_difference_in_changes_between_members_as_percent_of_their_mean_size": 0.0}, "PBEsol against r²SCAN+rVV10": {"on_each_member's_sign": {"agree": 4, "disagree": 0}, "on_each_pair's_order": {"agree": 6, "disagree": 0}, "mean_difference": 1.31, "mean_absolute_difference_as_percent_of_the_mean_size": 13.6, "mean_absolute_difference_in_changes_between_members_as_percent_of_their_mean_size": 20.4}, "LDA against r²SCAN+rVV10": {"on_each_member's_sign": {"agree": 4, "disagree": 0}, "on_each_pair's_order": {"agree": 6, "disagree": 0}, "mean_difference": 0.595, "mean_absolute_difference_as_percent_of_the_mean_size": 6.1, "mean_absolute_difference_in_changes_between_members_as_percent_of_their_mean_size": 3.5}, "HSE06 against r²SCAN+rVV10": {"on_each_member's_sign": {"agree": 4, "disagree": 0}, "on_each_pair's_order": {"agree": 6, "disagree": 0}, "mean_difference": -0.442, "mean_absolute_difference_as_percent_of_the_mean_size": 4.6, "mean_absolute_difference_in_changes_between_members_as_percent_of_their_mean_size": 25.7}}}, {"quantity": "the wurtzite phase's e33, in C/m²", "methods_and_checks": ["DFT, for one domain at 0 K, from structures that the learned potential PET-MAD proposed. Each functional has its own relaxations. Against measurements, the constants e of stress-free cells in r²SCAN+rVV10 had errors of +9 to +43% (3 values) in ZnO and its alloys."], "members": [{"member": "n = 0 (Zn48O48)", "r²SCAN+rVV10": 1.33, "r²SCAN": 1.26, "PBEsol": 1.25, "LDA": 1.32, "HSE06": 1.16}, {"member": "n = 1 (Zn48O47S)", "r²SCAN+rVV10": 1.31, "r²SCAN": 1.24, "PBEsol": 1.23, "LDA": 1.3, "HSE06": 1.14}, {"member": "n = 2 (Zn48O46S2)", "r²SCAN+rVV10": 1.3, "r²SCAN": 1.23, "PBEsol": 1.22, "LDA": 1.29, "HSE06": 1.13}, {"member": "n = 4 (Zn48O44S4)", "r²SCAN+rVV10": 1.25, "r²SCAN": 1.19, "PBEsol": 1.19, "LDA": 1.26, "HSE06": 1.1}], "agreement": {"margin": 0.015, "all methods": {"on_each_member's_sign": {"agree": 4, "disagree": 0}, "on_each_pair's_order": {"agree": 5, "disagree": 0, "too_close_to_tell": 1}}, "r²SCAN against r²SCAN+rVV10": {"on_each_member's_sign": {"agree": 4, "disagree": 0}, "on_each_pair's_order": {"agree": 5, "disagree": 0, "too_close_to_tell": 1}, "mean_difference": -0.0675, "mean_absolute_difference_as_percent_of_the_mean_size": 5.2, "mean_absolute_difference_in_changes_between_members_as_percent_of_their_mean_size": 12.0}, "PBEsol against r²SCAN+rVV10": {"on_each_member's_sign": {"agree": 4, "disagree": 0}, "on_each_pair's_order": {"agree": 5, "disagree": 0, "too_close_to_tell": 1}, "mean_difference": -0.075, "mean_absolute_difference_as_percent_of_the_mean_size": 5.8, "mean_absolute_difference_in_changes_between_members_as_percent_of_their_mean_size": 24.0}, "LDA against r²SCAN+rVV10": {"on_each_member's_sign": {"agree": 4, "disagree": 0}, "on_each_pair's_order": {"agree": 5, "disagree": 0, "too_close_to_tell": 1}, "mean_difference": -0.005, "mean_absolute_difference_as_percent_of_the_mean_size": 0.8, "mean_absolute_difference_in_changes_between_members_as_percent_of_their_mean_size": 24.0}, "HSE06 against r²SCAN+rVV10": {"on_each_member's_sign": {"agree": 4, "disagree": 0}, "on_each_pair's_order": {"agree": 5, "disagree": 0, "too_close_to_tell": 1}, "mean_difference": -0.165, "mean_absolute_difference_as_percent_of_the_mean_size": 12.7, "mean_absolute_difference_in_changes_between_members_as_percent_of_their_mean_size": 24.0}}}, {"quantity": "the wurtzite phase's d33 with its plane clamped, in pm/V", "methods_and_checks": ["DFT, for one domain at 0 K, from structures that the learned potential PET-MAD proposed. Each functional has its own relaxations. Against measurements, the constants d of stress-free cells in r²SCAN+rVV10 had errors of +71 to +122% (2 values) in ZnO and its alloys."], "members": [{"member": "n = 0 (Zn48O48)", "r²SCAN+rVV10": 5.95, "r²SCAN": 5.71, "PBEsol": 5.75, "LDA": 5.51, "HSE06": 5.3}, {"member": "n = 1 (Zn48O47S)", "r²SCAN+rVV10": 5.91, "r²SCAN": 5.67, "PBEsol": 5.72, "LDA": 5.49, "HSE06": 5.27}, {"member": "n = 2 (Zn48O46S2)", "r²SCAN+rVV10": 5.9, "r²SCAN": 5.65, "PBEsol": 5.73, "LDA": 5.51, "HSE06": 5.27}, {"member": "n = 4 (Zn48O44S4)", "r²SCAN+rVV10": 5.75, "r²SCAN": 5.51, "PBEsol": 5.65, "LDA": 5.43, "HSE06": 5.18}], "agreement": {"margin": 0.05, "all methods": {"on_each_member's_sign": {"agree": 4, "disagree": 0}, "on_each_pair's_order": {"agree": 3, "disagree": 0, "too_close_to_tell": 3}}, "r²SCAN against r²SCAN+rVV10": {"on_each_member's_sign": {"agree": 4, "disagree": 0}, "on_each_pair's_order": {"agree": 3, "disagree": 0, "too_close_to_tell": 3}, "mean_difference": -0.243, "mean_absolute_difference_as_percent_of_the_mean_size": 4.1, "mean_absolute_difference_in_changes_between_members_as_percent_of_their_mean_size": 4.9}, "PBEsol against r²SCAN+rVV10": {"on_each_member's_sign": {"agree": 4, "disagree": 0}, "on_each_pair's_order": {"agree": 3, "disagree": 0, "too_close_to_tell": 3}, "mean_difference": -0.165, "mean_absolute_difference_as_percent_of_the_mean_size": 2.8, "mean_absolute_difference_in_changes_between_members_as_percent_of_their_mean_size": 52.5}, "LDA against r²SCAN+rVV10": {"on_each_member's_sign": {"agree": 4, "disagree": 0}, "on_each_pair's_order": {"agree": 3, "disagree": 0, "too_close_to_tell": 3}, "mean_difference": -0.393, "mean_absolute_difference_as_percent_of_the_mean_size": 6.7, "mean_absolute_difference_in_changes_between_members_as_percent_of_their_mean_size": 63.9}, "HSE06 against r²SCAN+rVV10": {"on_each_member's_sign": {"agree": 4, "disagree": 0}, "on_each_pair's_order": {"agree": 3, "disagree": 0, "too_close_to_tell": 3}, "mean_difference": -0.623, "mean_absolute_difference_as_percent_of_the_mean_size": 10.6, "mean_absolute_difference_in_changes_between_members_as_percent_of_their_mean_size": 41.0}}}, {"quantity": "the wurtzite phase's thickness coupling kt², in %", "methods_and_checks": ["DFT, for one domain at 0 K, from structures that the learned potential PET-MAD proposed. Each functional has its own relaxations. This quantity wasn't checked against measurements in ZnO."], "members": [{"member": "n = 0 (Zn48O48)", "r²SCAN+rVV10": 8.6, "r²SCAN": 7.8, "PBEsol": 6.9, "LDA": 7.5, "HSE06": 7.1}, {"member": "n = 1 (Zn48O47S)", "r²SCAN+rVV10": 8.3, "r²SCAN": 7.5, "PBEsol": 6.8, "LDA": 7.3, "HSE06": 6.9}, {"member": "n = 2 (Zn48O46S2)", "r²SCAN+rVV10": 8.2, "r²SCAN": 7.4, "PBEsol": 6.7, "LDA": 7.2, "HSE06": 6.8}, {"member": "n = 4 (Zn48O44S4)", "r²SCAN+rVV10": 7.6, "r²SCAN": 6.9, "PBEsol": 6.4, "LDA": 6.9, "HSE06": 6.4}], "agreement": {"margin": 0.15, "all methods": {"on_each_member's_sign": {"agree": 4, "disagree": 0}, "on_each_pair's_order": {"agree": 4, "disagree": 0, "too_close_to_tell": 2}}, "r²SCAN against r²SCAN+rVV10": {"on_each_member's_sign": {"agree": 4, "disagree": 0}, "on_each_pair's_order": {"agree": 5, "disagree": 0, "too_close_to_tell": 1}, "mean_difference": -0.775, "mean_absolute_difference_as_percent_of_the_mean_size": 9.5, "mean_absolute_difference_in_changes_between_members_as_percent_of_their_mean_size": 9.7}, "PBEsol against r²SCAN+rVV10": {"on_each_member's_sign": {"agree": 4, "disagree": 0}, "on_each_pair's_order": {"agree": 4, "disagree": 0, "too_close_to_tell": 2}, "mean_difference": -1.47, "mean_absolute_difference_as_percent_of_the_mean_size": 18.0, "mean_absolute_difference_in_changes_between_members_as_percent_of_their_mean_size": 48.4}, "LDA against r²SCAN+rVV10": {"on_each_member's_sign": {"agree": 4, "disagree": 0}, "on_each_pair's_order": {"agree": 5, "disagree": 0, "too_close_to_tell": 1}, "mean_difference": -0.95, "mean_absolute_difference_as_percent_of_the_mean_size": 11.6, "mean_absolute_difference_in_changes_between_members_as_percent_of_their_mean_size": 38.7}, "HSE06 against r²SCAN+rVV10": {"on_each_member's_sign": {"agree": 4, "disagree": 0}, "on_each_pair's_order": {"agree": 5, "disagree": 0, "too_close_to_tell": 1}, "mean_difference": -1.37, "mean_absolute_difference_as_percent_of_the_mean_size": 16.8, "mean_absolute_difference_in_changes_between_members_as_percent_of_their_mean_size": 29.0}}}, {"quantity": "the wurtzite phase's C33, in GPa", "methods_and_checks": ["DFT, for one domain at 0 K, from structures that the learned potential PET-MAD proposed. Each functional has its own relaxations. Against measurements, the stiffness of stress-free cells in r²SCAN+rVV10 had errors of −19 to +14% (5 values) in ZnO and its alloys."], "members": [{"member": "n = 0 (Zn48O48)", "r²SCAN+rVV10": 223.0, "r²SCAN": 221.0, "PBEsol": 217.0, "LDA": 239.0, "HSE06": 219.0}, {"member": "n = 1 (Zn48O47S)", "r²SCAN+rVV10": 221.0, "r²SCAN": 219.0, "PBEsol": 214.0, "LDA": 236.0, "HSE06": 217.0}, {"member": "n = 2 (Zn48O46S2)", "r²SCAN+rVV10": 220.0, "r²SCAN": 218.0, "PBEsol": 213.0, "LDA": 234.0, "HSE06": 215.0}, {"member": "n = 4 (Zn48O44S4)", "r²SCAN+rVV10": 218.0, "r²SCAN": 216.0, "PBEsol": 210.0, "LDA": 231.0, "HSE06": 212.0}], "agreement": {"margin": 1.5, "all methods": {"on_each_member's_sign": {"agree": 4, "disagree": 0}, "on_each_pair's_order": {"agree": 5, "disagree": 0, "too_close_to_tell": 1}}, "r²SCAN against r²SCAN+rVV10": {"on_each_member's_sign": {"agree": 4, "disagree": 0}, "on_each_pair's_order": {"agree": 5, "disagree": 0, "too_close_to_tell": 1}, "mean_difference": -2.0, "mean_absolute_difference_as_percent_of_the_mean_size": 0.9, "mean_absolute_difference_in_changes_between_members_as_percent_of_their_mean_size": 0.0}, "PBEsol against r²SCAN+rVV10": {"on_each_member's_sign": {"agree": 4, "disagree": 0}, "on_each_pair's_order": {"agree": 5, "disagree": 0, "too_close_to_tell": 1}, "mean_difference": -7.0, "mean_absolute_difference_as_percent_of_the_mean_size": 3.2, "mean_absolute_difference_in_changes_between_members_as_percent_of_their_mean_size": 37.5}, "LDA against r²SCAN+rVV10": {"on_each_member's_sign": {"agree": 4, "disagree": 0}, "on_each_pair's_order": {"agree": 5, "disagree": 0, "too_close_to_tell": 1}, "mean_difference": 14.5, "mean_absolute_difference_as_percent_of_the_mean_size": 6.6, "mean_absolute_difference_in_changes_between_members_as_percent_of_their_mean_size": 62.5}, "HSE06 against r²SCAN+rVV10": {"on_each_member's_sign": {"agree": 4, "disagree": 0}, "on_each_pair's_order": {"agree": 5, "disagree": 0, "too_close_to_tell": 1}, "mean_difference": -4.75, "mean_absolute_difference_as_percent_of_the_mean_size": 2.2, "mean_absolute_difference_in_changes_between_members_as_percent_of_their_mean_size": 43.8}}}]}